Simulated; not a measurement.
{"formula": "CaRh2GeP", "space_group": "I4mm", "property": "relaxed structure and formation energy", "method": {"name": "r²SCAN", "program": "dft", "known_error": "On compounds other than oxides and halides in our tests, it missed measured formation enthalpies by 0.06 eV per atom and volumes by 1.6% on average. Its competing phases and elements may have used any of our builds. Put on one zero, their energies agreed within 0.13 meV per atom in nine of ten, but about one magnetic run in fifty ended in another state."}, "notes": ["A learned potential took the relaxation's first steps, and DFT finished it. No distortion of lower symmetry was looked for, except any that an order of spins or orbitals brings, so the crystal may be unstable against one.", "The hull is built from a list of measured and predicted phases of these elements, in the same method. Most of those were relaxed by a learned potential and then loosely by DFT, which in a few left the potential's cell as it was.", "In our tests the cohesive energies of 22 transition metals missed by 0.4 eV per atom on average, and a compound carries its elements' errors in proportion.", "The states at the Fermi level are averaged over about 0.1 eV.", "Our list of phases has no other structure of this formula, so none was compared."], "values": {"formation_energy_eV_per_atom": -0.986, "energy_above_hull_meV_per_atom": 0, "cohesive_energy_eV_per_atom": 5.03, "band_gap_eV": 0.0, "states_at_fermi_level_per_eV_per_atom": 0.49, "unenhanced_sommerfeld_coefficient_mJ_per_K2_per_mol_of_atoms": 1.16, "density_g_per_cm3": 6.93, "volume_Å3_per_atom": 16.75, "magnetic_order": "none", "dimensions_of_bonding": 3, "is_polar": true, "nearest_neighbours_Å": {"Rh–P": 2.35, "Rh–Ge": 2.46, "Ca–Ge": 3.13}, "neighbours": {"Ca": "4 Ge at 3.13 Å, 4 P at 3.13 Å and 8 Rh (4 at 3.18 and 4 at 3.33 Å)", "Rh": "2 P at 2.35 Å, 2 Ge at 2.46 Å, 4 Rh at 2.87 Å and 4 Ca (2 at 3.18 and 2 at 3.33 Å)", "Ge": "4 Rh at 2.46 Å, 1 P at 2.50 Å and 4 Ca at 3.13 Å", "P": "4 Rh at 2.35 Å, 1 Ge at 2.50 Å and 4 Ca at 3.13 Å"}, "lowest_mixture_of_other_formulas": [{"formula": "CaRh2Ge2", "space_group": "I4/mmm", "share_of_atoms": 0.5, "formation_energy_eV_per_atom": -0.867, "structure_is_from": "the Materials Project"}, {"formula": "CaRh2P2", "space_group": "P3_221", "share_of_atoms": 0.5, "formation_energy_eV_per_atom": -1.1, "structure_is_by_analogy": true}], "energy_above_that_mixture_meV_per_atom": -3}, "structure": {"cell": {"a": 4.057, "c": 10.179}, "sites": [["Ca", "2a", 0, 0, 0], ["Rh", "4b", 0, 0.5, 0.2401], ["Ge", "2a", 0, 0, 0.3776], ["P", "2a", 0, 0, 0.6236]], "relaxed_in": "r²SCAN", "before_relaxation": {"source": "a calculated one from the Open Quantum Materials Database", "space_group": "I4mm", "cell": {"a": 4.095, "c": 10.216}, "sites": [["Ca", "2a", 0, 0, 0], ["Rh", "4b", 0, 0.5, 0.2409], ["Ge", "2a", 0, 0, 0.3792], ["P", "2a", 0, 0, 0.6246]]}}, "notes_on_the_results": {"notes": ["Through its 4 P, Ca shares edges with 4 Ca, and corners with 4 Ca (Ca–P–Ca 133°). That count leaves out Rh and Ge.", "The formation energy is relative to fcc Ca, fcc Rh, diamond Ge and black P (measured enthalpies usually start from red P or else from white P, which lies higher).", "The relaxed crystal is itself among the listed phases, one from OQMD.", "No lower state came from starting with parallel or opposed spins."]}, "run_times": {"relaxation_and_ground_state": ["The learned potential PET-MAD, first guess at the structure, which DFT may not use (5 atoms): 10 s on 4 vCPUs (AMD EPYC).", "r²SCAN single point, 12 runs: from 10 s (5 atoms, 392 k-points, light settings) to 51 s (10 atoms, 200 k-points, spin-polarised, light settings) on 4 vCPUs (Intel Xeon), summing to 5.4 min.", "r²SCAN relaxation (5 atoms, 512 k-points, 5 steps): 29 s on 4 vCPUs (Intel Xeon).", "r²SCAN single point with band energies (5 atoms, 512 k-points, bands at 284 k-points): 57 s on 4 vCPUs (Intel Xeon).", "Together these used 28 vCPU-minutes."]}}